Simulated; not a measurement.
{"formula": "CaLaAl3O7", "space_group": "P2_1", "property": "refractive index and optical absorption", "method": {"name": "r²SCAN by independent particles, moved to HSE06's gap, without excitons, local fields, phonons or spin–orbit coupling", "program": "dft", "known_error": "In our tests on 54 crystals with direct gaps over 1.2 eV, it missed the refractive index measured below the gap by 3% on average, while Abbe numbers were about a quarter too high, and absorption near the edge was often only half the measured."}, "notes": ["r²SCAN misplaces the f levels of La, so the transitions from or to them are unreliable.", "The remaining notes are on the crystal's structure and ground state.", "The gap in r²SCAN is typically 20 to 30% too narrow, by our tests."], "caution": "The crystal's structure or ground state is in some doubt; see the notes after the results.", "structure": {"cell": {"a": 5.158, "b": 7.807, "c": 7.796, "beta": 90.33}, "sites": [["Ca", "2a", 0.0209, 0, 0.4196], ["La", "2a", 0.0043, 0.6762, 0.0959], ["Al", "2a", 0.4636, 0.194, 0.5991], ["Al", "2a", 0.4579, 0.4813, 0.8853], ["Al", "2a", 0.5007, 0.8364, 0.757], ["O", "2a", 0.2064, 0.9734, 0.1057], ["O", "2a", 0.2004, 0.6922, 0.3877], ["O", "2a", 0.3109, 1.0043, 0.6728], ["O", "2a", 0.298, 0.4148, 0.0762], ["O", "2a", 0.3174, 0.233, 0.4002], ["O", "2a", 0.3061, 0.6799, 0.8534], ["O", "2a", 0.3183, 0.3487, 0.7311]], "relaxed_in": "r²SCAN", "starting_structure": "a calculated one from the Materials Project"}, "values": {"refractive_index_at_long_wavelengths": 1.73, "electronic_permittivity": 2.99, "refractive_index_at_589_nm": 1.75, "refractive_index_at_589_nm_by_polarisation": {"along a": 1.74, "along b": 1.75, "along c": 1.76}, "birefringence_at_long_wavelengths": 0.01, "birefringence_at_589_nm": 0.012, "abbe_number": 53, "onset_of_direct_absorption_at_1_per_μm_eV": 6.22, "onset_above_band_gap_eV": 0.22, "onset_of_direct_absorption_at_10_per_μm_eV": 6.93, "direct_absorption_at_589_nm_per_μm": 0, "efficiency_of_an_ideal_solar_cell_0.5_μm_thick_by_direct_absorption_percent": 0.0}, "ground_state": {"method": "r²SCAN", "program": "dft", "energy_above_hull_meV_per_atom": 10, "magnetic_order": "none"}, "notes_on_the_results": {"notes": ["Every transition is moved up by 0.99 eV, which makes the least direct gap 6.17 eV, as in HSE06. The band gap in HSE06 is 6.00 eV, and without phonons nothing is absorbed between the two.", "The transition across r²SCAN's least direct gap, at Γ, is allowed: its Kane energy 2|p|²/m is 1.19 eV, as a mean over polarisations. Another strong transition lies only 0.05 eV higher, and isn't counted.", "Some polarisation reaches 1 per μm at 6.18 eV, and at 6.61 eV all of them do, a spread of 0.43 eV. The first polarisation lies along b and the last nearly perpendicular to the bc plane, 90° apart.", "Up to 13 eV, the mean ε₂, smoothed, has a peak of 4.4 at 9.6 eV.", "The onsets share the error of HSE06's gap. In our tests on crystals other than halides to which it gave 4 to 6 eV, HSE06 missed 14 measured band gaps by 0.4 eV on average, nearly always too narrow, and 28 edges of absorption by as much, either way.", "The remaining notes are on the crystal's structure and ground state.", "Learned potentials relaxed some other structures of this formula and put them higher, and DFT didn't calculate them, so one may still be lower."]}, "run_times": {"this_property": ["HSE06 single point with band energies (24 atoms, 16 k-points, bands at 4 k-points): 26 s on 16 vCPUs (AMD EPYC).", "r²SCAN single point with independent-particle optics, 2 runs (24 atoms, 54 k-points): 47 s (1 k-point for the optics, 79 empty bands) and 20 min (103 empty bands) on 4 vCPUs (AMD EPYC).", "Together these used 88 vCPU-minutes."]}}